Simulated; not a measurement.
{"formula": "Ag2F5", "space_group": "C2/m", "property": "a calculation that gave no result", "of": {"calculation": "the phonons' Boltzmann equation", "settings": {"functional": "r2SCAN", "temperature": 300, "grain": 100}}, "method": {"name": "the phonons' Boltzmann equation, for the crystal as relaxed in r²SCAN", "program": "dft"}, "notes": ["The remaining notes are on the crystal's structure and ground state.", "r²SCAN can choose the wrong magnetic order, or give one to a crystal that really has none."], "caution": "Some of these results are doubtful; see the notes after them.", "structure": {"cell": {"a": 7.89, "b": 12.717, "c": 4.899, "beta": 125.93}, "sites": [["Ag", "2a", 0, 0, 0], ["Ag", "2b", 0, 0.5, 0], ["Ag", "4f", 0.25, 0.25, 0.5], ["F", "4g", 0, 0.1532, 0], ["F", "4h", 0, 0.2863, 0.5], ["F", "4i", 0.2985, 0, 0.2865], ["F", "8j", 0.2166, 0.39, 0.2305]], "relaxed_in": "r²SCAN", "starting_structure": "a calculated one from the Alexandria database"}, "ground_state": {"method": "r²SCAN", "program": "dft", "energy_above_hull_meV_per_atom": 0, "magnetic_order": "antiferromagnetic"}, "notes_on_the_results": {"notes": ["The conductivity isn't settled, since the fitted force constants miss the harmonic forces by 63.7%, where the limit is 5%. That is a failure of the fit, which in a magnet or a metal can come of the electrons changing their state as the atoms move.", "The remaining notes are on the crystal's structure and ground state.", "The crystal's relaxation began in space group P-1 with 14 atoms in the primitive cell, and ended within 0.03 Å of the higher symmetry of space group C2/m.", "Without a U, the gap in r²SCAN of a compound with moments on an open d shell can be several times too narrow."]}, "run_times": {"this_calculation": ["Drawing of randomly displaced supercells: 2 s on 4 vCPUs (Intel Xeon).", "r²SCAN single point, 54 runs (spin-polarised): from 1.7 min (84 atoms, 3×3×3 k-mesh) to 17 min (140 atoms, 36 k-points) on 16 vCPUs, summing to 4.9 h.", "PBEsol+U single point, 3 runs (28 atoms, spin-polarised): from 16 s (3×3×3 k-mesh) to 51 s (100 k-points) on 16 vCPUs (Intel Xeon), summing to 88 s.", "PBEsol+U search for the lowest filling of the orbitals (28 atoms, 8 k-points, spin-polarised, light settings): 50 s on 4 vCPUs (Intel Xeon).", "PBEsol+U relaxation, unconverged (28 atoms, 60 k-points, spin-polarised, 30 steps): 2.2 min on 16 vCPUs (Intel Xeon).", "PBEsol+U relaxation, 2 runs (28 atoms, 48 k-points, spin-polarised): 43 s (2 steps) and 85 s (14 steps) on 16 vCPUs (Intel Xeon).", "PBEsol+U single point with band energies, 2 runs (28 atoms, 100 k-points, spin-polarised): 40 s (bands at 125 k-points) and 45 s (bands at 30 k-points) on 16 vCPUs.", "PBEsol+U DFPT permittivity and Born charges with their ground state (28 atoms, 60 k-points, further k-points of its own for the field's response, spin-polarised): 5.2 min on 16 vCPUs (Intel Xeon).", "phono3py, harmonic phonons, after a fit of force constants to given forces (14 atoms, 462 q-points): 82 s on 16 vCPUs (Intel Xeon).", "Together these used 82 vCPU-hours."]}}